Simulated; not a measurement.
{"formula": "C12H18N2O2", "space_group": "P2_1/c", "property": "orbital make-up of the electronic states", "method": {"name": "r²SCAN+rVV10, with Löwdin's projections of the states", "program": "our DFT code", "known_error": "In our tests on 61 crystals, our DFT code and VASP agreed within 0.05 eV on a centre and 1 point on a share nine times in ten, but another choice of orbitals often changes a share by 10 to 60% of itself, and typically moves a centre by 0.1 eV, or by 0.3 for an early metal's d and 0.7 for a metal's p."}, "notes": ["Our DFT code projects the states on free atoms' orbitals, made orthogonal by Löwdin's method, and our own script averages over energy, so counts and shares are approximate.", "A shell's centre is the mean energy of the middle 80% of its filled states, over all its element's atoms, and its marks are the means around their 10% and 90% points. Its count includes its share of the bonds, so a formally empty shell has one too.", "Energies are from the valence-band top, and states are counted down to −12 eV. A shell may have gaps between its marks, so its centre is a mean and needn't be a level. Weight in a distant band can pull a mark far out, and the centre too.", "The shares of the highest filled and the lowest empty state are means over any states that are degenerate with them. Those within 0.3 eV can differ, since a flatter band nearby can outweigh that state.", "The rest of the states lies in shells that aren't named, such as most elements' outer s, or in no orbital, as between the atoms.", "The remaining notes are on the crystal's structure and ground state.", "In a crystal of molecules, the gap in r²SCAN+rVV10 was typically 35 to 45% narrower than by G₀W₀ in our tests."], "caution": "Some of these results are doubtful; see the notes after them.", "values": {"filled_shells": {"C 2p": {"electrons_per_atom": 2.8, "centre_eV": -4.74, "lower_mark_eV": -9.1, "upper_mark_eV": -2.0}, "H 1s": {"electrons_per_atom": 0.7, "centre_eV": -4.76, "lower_mark_eV": -9.8, "upper_mark_eV": -2.1}, "O 2p": {"electrons_per_atom": 4.7, "centre_eV": -2.53, "lower_mark_eV": -6.0, "upper_mark_eV": -0.3}, "N 2p": {"electrons_per_atom": 3.4, "centre_eV": -4.96, "lower_mark_eV": -10.6, "upper_mark_eV": -0.2}}, "shares_within_0.3_eV_of_the_valence_band_top_percent": {"O 2p": 36, "N 2p": 36, "C 2p": 19, "H 1s": 7, "the rest": 2}, "shares_within_0.3_eV_of_the_conduction_band_bottom_percent": {"C 2p": 51, "O 2p": 20, "N 2p": 15, "H 1s": 6, "the rest": 9}, "shares_of_the_highest_filled_state_percent": {"N 2p": 38, "O 2p": 37, "C 2p": 18, "H 1s": 6, "the rest": 2}, "shares_of_the_lowest_empty_state_percent": {"C 2p": 49, "O 2p": 20, "N 2p": 15, "H 1s": 5, "the rest": 11}}, "structure": {"cell": {"a": 5.985, "b": 7.767, "c": 10.988, "beta": 98.46}, "sites": [["C", "4e", 0.0317, 0.1665, 0.4433], ["C", "4e", 0.0972, 0.6505, 0.9489], ["C", "4e", 0.2294, 0.0248, 0.2903], ["C", "4e", 0.2322, 0.2103, 0.9773], ["C", "4e", 0.364, 0.1861, 0.8702], ["C", "4e", 0.4346, 0.1406, 0.3229], ["H", "4e", 0.0851, 0.7257, 0.1315], ["H", "4e", 0.1108, 0.0805, 0.2152], ["H", "4e", 0.1678, 0.0869, 0.0043], ["H", "4e", 0.2584, 0.1168, 0.7958], ["H", "4e", 0.2774, 0.6035, 0.7643], ["H", "4e", 0.3441, 0.2361, 0.5563], ["H", "4e", 0.4474, 0.5765, 0.1055], ["H", "4e", 0.5111, 0.1053, 0.9005], ["H", "4e", 0.4793, 0.6552, 0.2576], ["O", "4e", 0.1807, 0.7181, 0.4111], ["N", "4e", 0.1096, 0.005, 0.3964]], "relaxed_in": "r²SCAN+rVV10", "starting_structure": "a measured one from the Crystallography Open Database"}, "ground_state": {"method": "r²SCAN+rVV10", "program": "our DFT code", "energy_above_hull_meV_per_atom": 110, "magnetic_order": "none"}, "notes_on_the_results": {"notes": ["What a shell has below the lowest energy that is counted, as in the 2s bands of N, O and F, is left out, so its count can be short. That limit may run through a band here, so the marks and centres of N 2p may depend on it."]}, "run_times": {"this_property": ["Our DFT code, r²SCAN+rVV10 single point with density of states (68 atoms, 60 k-points, 350-point k-mesh for the density of states): 71 s on 16 vCPUs (AMD EPYC)."]}}